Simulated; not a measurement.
{"compound": "Zr(C9H16NO2)2(NEt2)2", "formula": "C26H52N4O4Zr", "g_per_mol": 576.0, "ligands_with_charges_guessed_from_their_bond_lengths": {"C9H16NO2": "COCCCN=C(C)C=C(C)[O-], bound by 1 N and 1 O", "NEt2": "CC[N-]CC, bound by 1 N"}, "crystal": "The start is a measured structure (at 104 K, Banerjee et al., 2014, doi:10.1039/c3dt52335g; COD 7028786). As it's used here, it's in C2/c and is made of molecules, with 2 C26H52N4O4Zr in a primitive cell.", "method": "Plane-wave PAW DFT in VASP 6.6.1, at 520 eV, without spin–orbit coupling. rev-vdW-DF2 relaxed the crystal, with its cell and in its starting symmetry unless a mode at Γ proved clearly unstable, and the free molecule. r²SCAN-D4, r²SCAN+rVV10 and, in all but the dearest crystals, PBE0-D4 are single points on those structures. The compound is taken to stay this crystal and to evaporate whole: melting, other crystal forms, the loss of a ligand and decomposition weren't calculated, so a value doesn't show that it can be sublimed. Each molecule is in a cube that keeps it over 9 Å from its images, with a dipole correction. The crystal's k-mesh is 2×2×1 for its energies, in a primitive cell of 9.7×11.4×16.3 Å, and repeats over at least 10.5 Å for its relaxation. PBE0's exact exchange is cut off at 7 Å in both phases. No larger or smaller molecule was tried in the vapour. Its vibrations weren't calculated, so it has no vapour pressure, and the crystal's stability is untested.", "known_errors": ["In a check against measurements, rev-vdW-DF2 met our marks for enthalpies and temperatures, but missed our mark for changes between like compounds. They're mostly halides, carbonyls, cyclopentadienyls and β-diketonates, with no amide or alkoxide. Some vibrations, single points and gases' shapes were redone after its first scores.", "On 69 measured crystals the enthalpy's mean error was 13% in rev-vdW-DF2, 13% in r²SCAN-D4, 19% in r²SCAN+rVV10 and 11% in PBE0-D4, with biases of +8%, +3%, +17% and +3%. Part of that is the measurements', as two of one compound differ by 13% on average, in the 39 that have several. In rev-vdW-DF2 the change between 92 like pairs was off by 14 kJ/mol (81% of its mean size), with the right sign in 40 of the 53 changes of 10 kJ/mol or more.", "On 29, the kelvins at which a measured pressure is reached were off by 8%, 12%, 8% and 12%, in that order of methods, and the pressures by a mean 1.0, 1.6, 1.0 and 1.7 powers of ten. For the 16 metal-organics, hypothetical packings included, log10 of the calculated pressure over the measured one averaged +1.2, +1.9, +0.1 and +2.4, and 9 M(acac)3's entropies of sublimation were 12 to 20% too high, which r²SCAN+rVV10's high enthalpies offset.", "Hypothetical packings were off by 24% in 25 enthalpies and 15% in 6 temperatures, in rev-vdW-DF2. The worst temperature, ZrBr4's, was off by -44%.", "A second DFT program, our DFT code, repeated 44 early crystals' static energies on the same structures. It differed by a mean 1.5% in r²SCAN+rVV10, but was always lower in rev-vdW-DF2: by 4 to 7% for compounds with carbon, and by up to 18% for halides.", "In small crystals, 680 eV (six tested) or finer grids (five) moved the static energies by 0.6% at most. Another 3 Å on the least vacuum and the mesh's least repeat (eleven) moved them by up to 0.3%, or 2% in SbI3. A larger cell for the vibrations moved six crystals' entropies by up to 1.6%, and their lowest optical modes by up to 7%, but in 39 whose first cell had forces of over 0.04 eV/Å it moved the entropy by up to 6%, and in 17 of those a low mode by 10 to 58%. ", "For a random 30 early molecules of over 35 atoms, a longer search of the gas's shapes, from another seed, gained at most 0.6 kJ/mol (0.3% of the static energy). "], "spin": {"net_unpaired_electrons": "0", "about": "The lowest that was found in r²SCAN, for the molecule in its starting shape. It's held in both phases, with the crystal's molecules parallel.", "others_in_kJ_per_mol_above_it": {"2": 252}}, "sublimation": [{"change": "Zr(C9H16NO2)2(NEt2)2, crystal → Zr(C9H16NO2)2(NEt2)2, gas", "static_energy_kJ_per_mol": {"rev-vdW-DF2": 160.4, "r²SCAN-D4": 141.9, "r²SCAN+rVV10": 169.1, "PBE0-D4": 129.7, "range": "39.4 kJ/mol, 26% of their mean size"}, "enthalpy_at_298_K_kJ_per_mol_guessed_as_2RT_less": {"rev-vdW-DF2": 155.4, "r²SCAN-D4": 137.0, "r²SCAN+rVV10": 164.2, "PBE0-D4": 124.7, "range": "39.5 kJ/mol, 27% of their mean size"}}], "parts_of_the_first_static_energy_kJ_per_mol": {"parting_the_rigid_molecules_in_rev-vdW-DF2": 169.9, "their_relaxing_in_the_gas_in_rev-vdW-DF2": -9.5, "the_D4_term_of_r²SCAN-D4": 100.8, "the_D4_term_of_PBE0-D4": 157.3}, "in_rev-vdW-DF2": {"mean_bonds_Å": {"measured": {"Zr–O": 2.071, "Zr–N": 2.237}, "relaxed_crystal": {"Zr–O": 2.092, "Zr–N": 2.246}, "gas": {"Zr–O": 2.097, "Zr–N": 2.243}}, "crystal": {"density_g_per_cm3": 1.245, "short_contacts_between_molecules_Å": {"H···H": 2.19, "C···H": 2.76, "O···H": 2.67}, "space_group": "C2/c", "hall_symbol": "-C 2yc", "cell_Å_and_degrees": [20.588, 9.705, 17.33, 90.0, 117.421, 90.0], "fractional_sites": "Zr 0.0000 0.3008 0.7500; O 0.1828 0.6796 0.0487; O 0.8867 0.3206 0.7012; N 0.0052 0.1619 0.8449; N 0.9905 0.4972 0.8284; C 0.8590 0.4971 0.7755; C 0.8398 0.3875 0.7184; C 0.9310 0.5537 0.8250; C 0.2558 0.7202 0.1070; C 0.7623 0.3370 0.6711; C 0.9341 0.6871 0.8716; C 0.1262 0.0698 0.9534; C 0.8936 0.0835 0.8548; C 0.1790 0.5376 0.0252; C 0.0544 0.0431 0.8711; C 0.9624 0.1738 0.8923; C 0.0616 0.5634 0.8822; C 0.0997 0.4948 0.9719; H 0.8148 0.5477 0.7827; H 0.2779 0.6572 0.1672; H 0.7928 0.2101 0.0770; H 0.2540 0.8287 0.1242; H 0.7448 0.3324 0.6008; H 0.7240 0.4021 0.6829; H 0.7596 0.2308 0.6925; H 0.9776 0.6878 0.9392; H 0.8816 0.7076 0.8717; H 0.9451 0.7734 0.8378; H 0.1582 0.1497 0.9406; H 0.1593 0.9750 0.9756; H 0.1154 0.1056 0.0067; H 0.8597 0.1070 0.7854; H 0.8615 0.1027 0.8900; H 0.9077 0.9733 0.8607; H 0.2055 0.4741 0.0852; H 0.2101 0.5203 0.9879; H 0.0667 0.0153 0.8173; H 0.0270 0.9520 0.8822; H 0.9456 0.2822 0.8914; H 0.9962 0.1465 0.9619; H 0.0568 0.6755 0.8889; H 0.0960 0.5496 0.8493; H 0.0695 0.5176 0.0091; H 0.0980 0.3820 0.9624"}, "gas": {"Zr(C9H16NO2)2(NEt2)2": {"search": "The learned potential OrbMol-v2 relaxed 40 shaken starts, with any groups turned, and no other isomer tried. DFT relaxed the shape that it has in the crystal's start, and the potential's lowest. They ended within 0.3 kJ/mol.", "ligand_atoms_at_bonding_distance": "Zr has 4 N and 2 O", "dipole_D": 3.2, "structure_Å": "Zr 0.764 -0.091 -0.117; O -1.865 3.011 4.242; O -3.669 -2.354 -3.397; O 0.325 -2.141 -0.091; O 0.818 2.005 -0.084; N 2.320 -0.295 1.267; N 1.847 -0.200 -1.903; N -0.896 -0.261 1.599; N -1.243 0.515 -1.272; C -1.168 -2.665 1.667; C -0.964 2.918 -1.341; C -0.335 -3.014 0.622; C 0.196 3.031 -0.601; C -1.457 -1.334 2.119; C -1.671 1.705 -1.641; C -2.226 4.321 4.650; C -4.424 -3.532 -3.634; C -0.128 -4.450 0.225; C 0.833 4.366 -0.333; C -2.481 -1.237 3.234; C -2.972 1.884 -2.400; C 3.581 1.734 2.046; C 3.110 -2.481 2.179; C 2.811 1.778 -3.084; C 2.323 -2.435 -2.948; C -0.587 2.978 3.604; C -2.288 -2.637 -3.165; C 3.541 0.500 1.134; C 2.320 -1.188 2.421; C 1.711 0.709 -3.036; C 2.837 -1.258 -2.108; C -1.287 1.055 2.117; C -2.060 -0.658 -1.606; C -0.290 1.558 3.168; C -1.559 -1.339 -2.886; H -1.672 -3.478 2.189; H -1.400 3.843 -1.720; H -1.497 4.732 5.376; H -2.285 5.010 3.784; H -3.212 4.255 5.128; H -4.056 -4.073 -4.528; H -5.464 -3.225 -3.802; H -4.382 -4.218 -2.766; H -0.413 -4.587 -0.832; H -0.708 -5.143 0.848; H 0.942 -4.703 0.301; H 0.912 4.528 0.755; H 0.270 5.195 -0.781; H 1.861 4.370 -0.730; H -2.140 -0.587 4.053; H -2.700 -2.230 3.644; H -3.427 -0.812 2.857; H -3.068 2.915 -2.762; H -3.045 1.203 -3.260; H -3.835 1.675 -1.747; H 2.763 2.422 1.784; H 4.537 2.271 1.934; H 3.477 1.455 3.106; H 2.680 -3.030 1.327; H 3.080 -3.132 3.069; H 4.166 -2.273 1.950; H 2.789 2.381 -2.163; H 2.670 2.449 -3.948; H 3.811 1.325 -3.169; H 1.484 -2.926 -2.433; H 3.120 -3.181 -3.104; H 1.978 -2.102 -3.940; H 0.192 3.346 4.305; H -0.595 3.659 2.725; H -1.856 -3.148 -4.050; H -2.192 -3.328 -2.299; H 3.628 0.833 0.083; H 4.434 -0.129 1.332; H 1.277 -1.453 2.669; H 2.725 -0.675 3.319; H 0.731 1.215 -2.976; H 1.705 0.149 -3.996; H 3.151 -1.638 -1.119; H 3.751 -0.842 -2.583; H -2.305 1.059 2.534; H -1.292 1.763 1.271; H -3.128 -0.414 -1.704; H -1.977 -1.375 -0.772; H -0.298 0.894 4.051; H 0.726 1.518 2.742; H -1.674 -0.660 -3.749; H -0.481 -1.547 -2.780"}}}, "run_times": ["r²SCAN single point on a molecule, to choose its spin, in VASP, 2 runs (87 atoms): 87 to 417 s each on 32 vCPUs (AMD EPYC).", "rev-vdW-DF2 relaxation of a crystal and its cell in VASP (174 atoms): 1,341 s on 16 vCPUs (AMD EPYC).", "single points on a crystal, up to r²SCAN+rVV10, in VASP (174 atoms): 977 s on 16 vCPUs (AMD EPYC).", "single points on a crystal, up to PBE0, in VASP (174 atoms): 8,298 s on 16 vCPUs (AMD EPYC).", "rev-vdW-DF2 single point on a molecule in its crystal's shape, in VASP (87 atoms): 204 s on 32 vCPUs (Intel Xeon).", "a search of a molecule's shapes, with the learned potential OrbMol-v2 (87 atoms): 352 s on 8 vCPUs (Intel Xeon).", "rev-vdW-DF2 relaxation of a molecule in VASP, 2 runs (87 atoms): 1,108 to 1,229 s each on 32 vCPUs (AMD EPYC, Intel Xeon).", "single points on a molecule, up to r²SCAN+rVV10, in VASP (87 atoms): 702 s on 32 vCPUs (AMD EPYC).", "single points on a molecule, up to PBE0, in VASP (87 atoms): 1,346 s on 32 vCPUs (Intel Xeon)."]}